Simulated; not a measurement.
{"formula": "Ni2Pt", "space_group": "Pnma", "property": "electric field gradients and quadrupole couplings", "method": {"name": "r²SCAN", "program": "our DFT code", "known_error": "These runs use our DFT code's usual PAW data, as the ground state did."}, "notes": ["The gradients are for atoms at rest. Vzz is the tensor's principal value of largest size. A coupling is the size of eQVzz/h, for the isotope's tabulated quadrupole moment Q (Stone, IAEA, INDC(NDS)-0833, 2021). A site's number counts its element's sites in the structure's order.", "Spin–orbit coupling is left out, which can move the gradients at and beside Pt. In our tests it moved some heavy elements' by next to nothing, and Bi's in Bi₂Se₃ by over half.", "We haven't compared a gradient at Pt with measurement, so the known error doesn't cover it.", "The gradients are those of the magnetic state, whose order, uneven filling of the orbitals or slight distortion can give a site a gradient or an asymmetry that the structure's symmetry forbids. Where it makes a site's atoms differ, the largest is given. An NQR line leaves out the hyperfine field of that order, which would split it.", "The remaining notes are on the crystal's structure and ground state.", "r²SCAN can give a metal moments that are too large, or that the real one lacks, and can choose the wrong order."], "caution": "Some of these results are doubtful; see the notes after them.", "structure": {"cell": {"a": 5.182, "b": 2.656, "c": 10.896}, "sites": [["Ni", "4c", 0.1163, 0.25, 0.2506], ["Ni", "4c", 0.1318, 0.25, 0.5881], ["Pt", "4c", 0.1395, 0.25, 0.9114]], "relaxed_in": "r²SCAN", "starting_structure": "a calculated one from the Alexandria database"}, "values": {"sites": {"Ni1": {"Vzz_1e21_V_per_m2": 1.59, "asymmetry": 0.83, "isotope": "61Ni", "quadrupole_coupling_size_MHz": 6.22, "highest_NQR_line_MHz": 3.45}, "Ni2": {"Vzz_1e21_V_per_m2": -2.55, "asymmetry": 0.57, "isotope": "61Ni", "quadrupole_coupling_size_MHz": 9.98, "highest_NQR_line_MHz": 5.26}, "Pt": {"Vzz_1e21_V_per_m2": -4.36, "asymmetry": 0.65, "Vzz_axis": "along b (towards a neighbouring Pt)"}}}, "ground_state": {"method": "r²SCAN", "program": "our DFT code", "energy_above_hull_meV_per_atom": 23, "magnetic_order": "ferromagnetic"}, "notes_on_the_results": {"notes": ["At Pt, a coarser mesh of k-points changes the gradient by 9%.", "By Löwdin's projections in our DFT code, Pt's d orbitals hold 9.04 electrons, and dxy + dx²−y² − (dxz + dyz)/2 − dz² is +0.06, with z along the axis of Vzz. These counts move charge from anions to cations, so they compare only between sites with like neighbours, and to about 0.03 electron. A positive imbalance makes Vzz more positive, but uneven p orbitals, which aren't counted, often outweigh it.", "The gradient at Pt is what is left of large parts that cancel.", "The gradient at Ni1 and Ni2 is less sure than the known error says. In our repeats of gradients over 0.3 × 10²¹ V/m² that passed our other checks, our DFT code's and VASP's sizes differed by over a quarter at 17 of 48 sites of Ni, against 4% of the sites of most other elements.", "At Ni1 and Ni2, a coarser mesh of k-points may change the gradient by up to a quarter, or by 0.04 × 10²¹ V/m² where it is small.", "Where the asymmetry is near 1, Vzz's sign and axis say little.", "The remaining notes are on the crystal's structure and ground state.", "Another structure of this formula, one from Alexandria in space group Cmcm, lies 17 meV per atom below the crystal."]}, "run_times": {"this_property": ["Our DFT code, r²SCAN single point with electric field gradients (12 atoms, 1,224 k-points, spin-polarised): 44 s on 16 vCPUs (Intel Xeon).", "Our DFT code, r²SCAN single point with electric field gradients on a coarser k-mesh as a check (12 atoms, 588 k-points, spin-polarised): 74 s on 16 vCPUs (Intel Xeon).", "Our DFT code, r²SCAN single point (12 atoms, 588 k-points, spin-polarised): 77 s on 16 vCPUs (Intel Xeon).", "Together these used 52 vCPU-minutes."]}}